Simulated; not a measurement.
{"series": "On amorphous AlOF, Al(CH₃)₂L hands one L to one Al atom, and leaves with one of the surface's halogen atoms", "what_changes": "the ligand L", "about": "These values are gathered from the members' own records, and the series may have further members that aren't given here. A pair of members is compared in the methods that have both. The methods disagree on it if two put it in opposite orders, each by more than any stated margin, and it's otherwise too close to tell if one is within that margin. Signs are counted likewise. A percentage is null where the mean size is within the margin. Agreement between methods doesn't show that they're right.", "quantities": [{"quantity": "the largest rise on the whole way from the reactants to the products, any desorption included, in eV", "methods_and_checks": ["A model of a step in thermal atomic layer etching. Materials and reagents are varied systematically, so this pair needn't be a known or workable etch. A star marks what is bound to the surface. Each gas is the one written molecule, though some would condense or form dimers, as those of Al and Ga do strongly. Plane-wave PAW DFT on slabs in the DFT code, with no zero-point terms. A learned potential proposed the structures, r²SCAN+rVV10 converged them, and any other method is a single point on those. This sort missed our check against the temperatures at which chlorosilanes begin to exchange Cl for F on fluoride powders, which tests only an order. Over 14 cases, the path's highest point over the free reagent in r²SCAN+rVV10 put 16 of 22 like pairs (73%) in the measured order, where the mark was 75% and chance gives 50%. No other reagent or sort of surface was tested. Si(CH₃)₄, which doesn't react, lay above SiCl₄ on 5 of the 5 fluorides that have both values, where the mark was 5 of 6. No single step's measured barrier was found. RPBE has no dispersion term, so can put a state that dispersion binds, as it does a large adsorbed molecule, far too high. The methods' agreement is therefore also counted without it. A search with twice the effort and another seed led DFT to a highest saddle or a product over 0.1 eV lower in 8 of 28 repeated cases (by up to 1.19 eV), and to another sort of outcome in 3. On bare oxides alone, it found a lower one in 4 of 7. "], "members": [{"member": "CH₃", "note": "F* + Al(CH₃)₃ → CH₃* + AlF(CH₃)₂. Al goes to a bridging F of the same Al atom. No path was found."}, {"member": "Cl", "note": "F* + AlCl(CH₃)₂ → Cl* + AlF(CH₃)₂. Al goes to a terminal F of the same Al atom. The Al–F bond is already made at the path's start, and its forming may have a barrier. In r²SCAN+rVV10 this path's own products lie 0.2 eV above the saddle. No path was converged up to one of its minima, so a higher saddle may lie there. Its starting surface lies 0.2 eV above its lowest form. In r²SCAN+rVV10 it is the leaving molecule's desorption (with any later settling of the surface), after the exchange, from the most strongly bound state that was found, into which no path was calculated. Along the path alone it's 2.45 eV. It runs up to products 0.4 eV above their lowest form. Its own record lists a doubt.", "r²SCAN+rVV10": 2.62, "HSE06-D3(BJ)": 2.51, "rev-vdW-DF2": 2.35, "RPBE": 2.89, "ωB97M-V": 2.57}, {"member": "H", "note": "F* + AlH(CH₃)₂ → H* + AlF(CH₃)₂. Al goes to a bridging F of the same Al atom. In r²SCAN+rVV10 this path's own products lie 0.5 eV above the saddle. No path was converged up to one of its minima, so a higher saddle may lie there. In r²SCAN+rVV10 another proposed path, which wasn't followed, has a saddle 0.8 eV lower. Once the gas had left, the ligand moved to another atom. Its path's highest saddle is another motion's. Its starting surface lies 0.2 eV above its lowest form. In r²SCAN+rVV10 it is the leaving molecule's desorption (with any later settling of the surface), after the exchange, from the most strongly bound state that was found, into which no path was calculated. Along the path alone it's 2.39 eV. It runs up to products 0.4 eV above their lowest form. Its own record lists a doubt.", "r²SCAN+rVV10": 2.71, "HSE06-D3(BJ)": 2.58, "rev-vdW-DF2": 2.44, "RPBE": 2.03, "ωB97M-V": 2.68}], "agreement": {"margin": 0.03, "all methods but RPBE": {"on_each_member's_sign": {"agree": 2, "disagree": 0}, "on_each_pair's_order": {"agree": 1, "disagree": 0}}, "all methods": {"on_each_member's_sign": {"agree": 2, "disagree": 0}, "on_each_pair's_order": {"agree": 0, "disagree": 1}}, "HSE06-D3(BJ) against r²SCAN+rVV10": {"on_each_member's_sign": {"agree": 2, "disagree": 0}, "on_each_pair's_order": {"agree": 1, "disagree": 0}, "mean_difference": -0.12, "mean_absolute_difference_as_percent_of_the_mean_size": 4.5, "mean_absolute_difference_in_changes_between_members_as_percent_of_their_mean_size": 22.2}, "rev-vdW-DF2 against r²SCAN+rVV10": {"on_each_member's_sign": {"agree": 2, "disagree": 0}, "on_each_pair's_order": {"agree": 1, "disagree": 0}, "mean_difference": -0.27, "mean_absolute_difference_as_percent_of_the_mean_size": 10.1, "mean_absolute_difference_in_changes_between_members_as_percent_of_their_mean_size": 0.0}, "ωB97M-V against r²SCAN+rVV10": {"on_each_member's_sign": {"agree": 2, "disagree": 0}, "on_each_pair's_order": {"agree": 1, "disagree": 0}, "mean_difference": -0.04, "mean_absolute_difference_as_percent_of_the_mean_size": 1.5, "mean_absolute_difference_in_changes_between_members_as_percent_of_their_mean_size": 22.2}, "RPBE against r²SCAN+rVV10": {"on_each_member's_sign": {"agree": 2, "disagree": 0}, "on_each_pair's_order": {"agree": 0, "disagree": 1}, "mean_difference": -0.205, "mean_absolute_difference_as_percent_of_the_mean_size": 17.8, "mean_absolute_difference_in_changes_between_members_as_percent_of_their_mean_size": 1055.6}}}, {"quantity": "the adsorption energy, in eV", "methods_and_checks": ["A model of a step in thermal atomic layer etching. Materials and reagents are varied systematically, so this pair needn't be a known or workable etch. A star marks what is bound to the surface. Each gas is the one written molecule, though some would condense or form dimers, as those of Al and Ga do strongly. Plane-wave PAW DFT on slabs in the DFT code, with no zero-point terms. A learned potential proposed the structures, r²SCAN+rVV10 converged them, and any other method is a single point on those. This sort missed our check against the temperatures at which chlorosilanes begin to exchange Cl for F on fluoride powders, which tests only an order. Over 14 cases, the path's highest point over the free reagent in r²SCAN+rVV10 put 16 of 22 like pairs (73%) in the measured order, where the mark was 75% and chance gives 50%. No other reagent or sort of surface was tested. Si(CH₃)₄, which doesn't react, lay above SiCl₄ on 5 of the 5 fluorides that have both values, where the mark was 5 of 6. No single step's measured barrier was found. RPBE has no dispersion term, so can put a state that dispersion binds, as it does a large adsorbed molecule, far too high. The methods' agreement is therefore also counted without it. A search with twice the effort and another seed led DFT to a highest saddle or a product over 0.1 eV lower in 8 of 28 repeated cases (by up to 1.19 eV), and to another sort of outcome in 3. On bare oxides alone, it found a lower one in 4 of 7. "], "members": [{"member": "CH₃", "note": "No reliable value was found."}, {"member": "Cl", "note": "F* + AlCl(CH₃)₂ → Cl* + AlF(CH₃)₂. The gas is bound as an adduct, by its Al to the surface's F. Its starting surface lies 0.2 eV above its lowest form. Its own record lists a doubt.", "r²SCAN+rVV10": -2.2, "HSE06-D3(BJ)": -2.18, "rev-vdW-DF2": -2.02, "RPBE": -1.3, "ωB97M-V": -2.17}, {"member": "H", "note": "F* + AlH(CH₃)₂ → H* + AlF(CH₃)₂. The gas is bound as an adduct, by its Al to the surface's F. Once the gas had left, the ligand moved to another atom. Its starting surface lies 0.2 eV above its lowest form. Its own record lists a doubt.", "r²SCAN+rVV10": -2.22, "HSE06-D3(BJ)": -2.18, "rev-vdW-DF2": -2.05, "RPBE": -1.41, "ωB97M-V": -2.14}], "agreement": {"margin": 0.03, "all methods but RPBE": {"on_each_member's_sign": {"agree": 2, "disagree": 0}, "on_each_pair's_order": {"agree": 0, "disagree": 0, "too_close_to_tell": 1}}, "all methods": {"on_each_member's_sign": {"agree": 2, "disagree": 0}, "on_each_pair's_order": {"agree": 0, "disagree": 0, "too_close_to_tell": 1}}, "HSE06-D3(BJ) against r²SCAN+rVV10": {"on_each_member's_sign": {"agree": 2, "disagree": 0}, "on_each_pair's_order": {"agree": 0, "disagree": 0, "too_close_to_tell": 1}, "mean_difference": 0.03, "mean_absolute_difference_as_percent_of_the_mean_size": 1.4, "mean_absolute_difference_in_changes_between_members_as_percent_of_their_mean_size": null}, "rev-vdW-DF2 against r²SCAN+rVV10": {"on_each_member's_sign": {"agree": 2, "disagree": 0}, "on_each_pair's_order": {"agree": 0, "disagree": 0, "too_close_to_tell": 1}, "mean_difference": 0.175, "mean_absolute_difference_as_percent_of_the_mean_size": 7.9, "mean_absolute_difference_in_changes_between_members_as_percent_of_their_mean_size": null}, "ωB97M-V against r²SCAN+rVV10": {"on_each_member's_sign": {"agree": 2, "disagree": 0}, "on_each_pair's_order": {"agree": 0, "disagree": 0, "too_close_to_tell": 1}, "mean_difference": 0.055, "mean_absolute_difference_as_percent_of_the_mean_size": 2.5, "mean_absolute_difference_in_changes_between_members_as_percent_of_their_mean_size": null}, "RPBE against r²SCAN+rVV10": {"on_each_member's_sign": {"agree": 2, "disagree": 0}, "on_each_pair's_order": {"agree": 0, "disagree": 0, "too_close_to_tell": 1}, "mean_difference": 0.855, "mean_absolute_difference_as_percent_of_the_mean_size": 38.7, "mean_absolute_difference_in_changes_between_members_as_percent_of_their_mean_size": null}}}, {"quantity": "the reaction energy, in eV", "methods_and_checks": ["A model of a step in thermal atomic layer etching. Materials and reagents are varied systematically, so this pair needn't be a known or workable etch. A star marks what is bound to the surface. Each gas is the one written molecule, though some would condense or form dimers, as those of Al and Ga do strongly. Plane-wave PAW DFT on slabs in the DFT code, with no zero-point terms. A learned potential proposed the structures, r²SCAN+rVV10 converged them, and any other method is a single point on those. This sort missed our check against the temperatures at which chlorosilanes begin to exchange Cl for F on fluoride powders, which tests only an order. Over 14 cases, the path's highest point over the free reagent in r²SCAN+rVV10 put 16 of 22 like pairs (73%) in the measured order, where the mark was 75% and chance gives 50%. No other reagent or sort of surface was tested. Si(CH₃)₄, which doesn't react, lay above SiCl₄ on 5 of the 5 fluorides that have both values, where the mark was 5 of 6. No single step's measured barrier was found. RPBE has no dispersion term, so can put a state that dispersion binds, as it does a large adsorbed molecule, far too high. The methods' agreement is therefore also counted without it. A search with twice the effort and another seed led DFT to a highest saddle or a product over 0.1 eV lower in 8 of 28 repeated cases (by up to 1.19 eV), and to another sort of outcome in 3. On bare oxides alone, it found a lower one in 4 of 7. "], "members": [{"member": "CH₃", "note": "F* + Al(CH₃)₃ → CH₃* + AlF(CH₃)₂. The surfaces before and after are each in the lowest form that was found with the ligand on that atom, and not the path's own. Any moves count from a rebuilt surface, 0.21 eV below the prepared one in r²SCAN+rVV10, in which the Al atom has 4 F and 2 O as neighbours. An O and an F have also traded sites about 5 Å from that atom, which gives 0.05 eV of that gain. Its own record lists a doubt.", "r²SCAN+rVV10": -0.03, "rev-vdW-DF2": -0.1, "RPBE": 0.08, "HSE06-D3(BJ)": -0.09, "ωB97M-V": -0.09}, {"member": "Cl", "note": "F* + AlCl(CH₃)₂ → Cl* + AlF(CH₃)₂. The surfaces before and after are each in the lowest form that was found with the ligand on that atom, and not the path's own. In that form, 1 of the surface's own O has changed site. That state's energy includes this, on which the methods can differ much. Any moves count from a rebuilt surface, 0.21 eV below the prepared one in r²SCAN+rVV10, in which the Al atom has 4 F and 2 O as neighbours. An O and an F have also traded sites about 5 Å from that atom, which gives 0.05 eV of that gain. Its own record lists a doubt.", "r²SCAN+rVV10": 0.07, "rev-vdW-DF2": 0.08, "RPBE": 0.19, "HSE06-D3(BJ)": 0.03, "ωB97M-V": 0.06}, {"member": "H", "note": "F* + AlH(CH₃)₂ → H* + AlF(CH₃)₂. The surfaces before and after are each in the lowest form that was found with the ligand on that atom, and not the path's own. Any moves count from a rebuilt surface, 0.21 eV below the prepared one in r²SCAN+rVV10, in which the Al atom has 4 F and 2 O as neighbours. An O and an F have also traded sites about 5 Å from that atom, which gives 0.05 eV of that gain. Its own record lists a doubt.", "r²SCAN+rVV10": 0.02, "rev-vdW-DF2": -0.09, "RPBE": -0.14, "HSE06-D3(BJ)": -0.03, "ωB97M-V": -0.04}], "agreement": {"margin": 0.03, "all methods but RPBE": {"on_each_member's_sign": {"agree": 0, "disagree": 0, "too_close_to_tell": 3}, "on_each_pair's_order": {"agree": 2, "disagree": 0, "too_close_to_tell": 1}}, "all methods": {"on_each_member's_sign": {"agree": 0, "disagree": 1, "too_close_to_tell": 2}, "on_each_pair's_order": {"agree": 2, "disagree": 1}}, "rev-vdW-DF2 against r²SCAN+rVV10": {"on_each_member's_sign": {"agree": 1, "disagree": 0, "too_close_to_tell": 2}, "on_each_pair's_order": {"agree": 2, "disagree": 0, "too_close_to_tell": 1}, "mean_difference": -0.0567, "mean_absolute_difference_as_percent_of_the_mean_size": 158.3, "mean_absolute_difference_in_changes_between_members_as_percent_of_their_mean_size": 120.0}, "HSE06-D3(BJ) against r²SCAN+rVV10": {"on_each_member's_sign": {"agree": 0, "disagree": 0, "too_close_to_tell": 3}, "on_each_pair's_order": {"agree": 3, "disagree": 0}, "mean_difference": -0.05, "mean_absolute_difference_as_percent_of_the_mean_size": 125.0, "mean_absolute_difference_in_changes_between_members_as_percent_of_their_mean_size": 20.0}, "ωB97M-V against r²SCAN+rVV10": {"on_each_member's_sign": {"agree": 1, "disagree": 0, "too_close_to_tell": 2}, "on_each_pair's_order": {"agree": 3, "disagree": 0}, "mean_difference": -0.0433, "mean_absolute_difference_as_percent_of_the_mean_size": 108.3, "mean_absolute_difference_in_changes_between_members_as_percent_of_their_mean_size": 50.0}, "RPBE against r²SCAN+rVV10": {"on_each_member's_sign": {"agree": 1, "disagree": 0, "too_close_to_tell": 2}, "on_each_pair's_order": {"agree": 2, "disagree": 1}, "mean_difference": 0.0233, "mean_absolute_difference_as_percent_of_the_mean_size": 325.0, "mean_absolute_difference_in_changes_between_members_as_percent_of_their_mean_size": 280.0}}}]}